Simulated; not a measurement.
{"formula": "Mg2FeIrO6", "space_group": "R3", "property": "magnetic moments under pressure", "method": {"name": "r²SCAN+U (U = 2.5 eV on Fe), from cells of slightly less and more volume with the shape and atoms relaxed, at 0 K", "program": "dft", "known_error": "In our tests of r²SCAN on three strongly magnetic metals, the net moment's fall with pressure was within 12% of the measured one in two of them, but three times too small in YFe₂, and in 29 crystals whose d ln m/d ln V was 1 or more, another meta-GGA found no magnetic order in half, and typically differed by a factor of two in the rest."}, "notes": ["The values leave out spin–orbit coupling.", "The remaining notes are on the crystal's structure and ground state.", "The magnetic orders were compared without spin–orbit coupling, which is strong on Ir, and can change which is lowest.", "r²SCAN+U can choose the wrong magnetic order, or give one to a crystal that really has none."], "caution": "The crystal's structure or ground state is in some doubt; see the notes after the results.", "structure": {"cell": {"a": 5.106, "c": 13.697}, "sites": [["Mg", "3a", 0, 0, 0], ["Mg", "3a", 0, 0, 0.4951], ["Fe", "3a", 0, 0, 0.2091], ["Ir", "3a", 0, 0, 0.6997], ["O", "9b", 0.0382, 0.3471, 0.7714], ["O", "9b", 0.0396, 0.6816, 0.2732]], "relaxed_in": "r²SCAN+U (U = 2.5 eV on Fe)", "starting_structure": "a calculated one from the Alexandria database"}, "values": {"log_moment_slope_with_log_volume": 0.38, "hydrostatic_bulk_modulus_GPa": 181}, "ground_state": {"method": "r²SCAN+U", "program": "dft", "energy_above_hull_meV_per_atom": 64, "magnetic_order": "ferrimagnetic", "kind_of_order_is_decided_in_this_method": false}, "notes_on_the_results": {"notes": ["With 2% less and more volume (steps of 0.02 in ln V), and the shape and atoms relaxed, in the same magnetic order, the pressure changes by +3.78 and −3.44 GPa, which is a bulk modulus of 181 GPa. Each 1% of volume changes a by 0.30% and c by 0.40%.", "The integral of the spin density's size, which is 0.59 μB per atom, changes by −0.77% when squeezed and by +0.75% when stretched, so d ln m/d ln V is 0.38. The net moment doesn't change.", "The remaining notes are on the crystal's structure and ground state.", "The magnetic order is undecided, since the states that were compared may fill their orbitals differently.", "A distortion to a lower symmetry strains the crystal by up to 0.6% and shifts atoms by up to 0.04 Å, which is averaged out in the structure that is given.", "The crystal comes out as a metal with its U, which suits insulators: a U favours moments, and an order of charges or orbitals that would open a gap can be missed."]}, "run_times": {"this_property": ["r²SCAN+U relaxation in a fixed cell, 9 runs (10 atoms, 900 k-points, spin-polarised): from 67 s (1 step) to 2.8 min (6 steps) on 16 vCPUs (AMD EPYC), summing to 19 min."]}}